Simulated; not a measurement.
{"formula": "Mo2Ni5Pt2", "space_group": "C2/m", "property": "relaxed structure and formation energy", "method": {"name": "r²SCAN", "program": "dft", "known_error": "On alloys and other crystals with few anions or none in our tests, it missed measured formation enthalpies by 0.05 eV per atom and volumes by 1.5% on average. Its competing phases and elements may have used any of our builds. Put on one zero, their energies agreed within 0.13 meV per atom in nine of ten, but about one magnetic run in fifty ended in another state."}, "notes": ["A learned potential took the relaxation's first steps, and DFT finished it. No distortion of lower symmetry was looked for, except any that an order of spins or orbitals brings, so the crystal may be unstable against one.", "The values with spin–orbit coupling rest on a further run, with no atom moved. All the others leave it out.", "The hull is built from a list of measured and predicted phases of these elements, in the same method. Most of those were relaxed by a learned potential and then loosely by DFT, which in a few left the potential's cell as it was.", "In our tests the cohesive energies of 22 transition metals missed by 0.4 eV per atom on average, and a compound carries its elements' errors in proportion.", "The states at the Fermi level are averaged over about 0.1 eV.", "A label such as Ni1 counts that element's sites, in the structure's order.", "The formation energy is relative to bcc Mo, ferromagnetic fcc Ni and fcc Pt.", "Our list of phases has no other structure of this formula, so none was compared."], "structure": {"cell": {"a": 11.074, "b": 3.718, "c": 5.849, "beta": 108.95}, "sites": [["Mo", "4i", 0.4362, 0, 0.6791], ["Ni", "2a", 0, 0, 0], ["Ni", "4i", 0.2173, 0, 0.3305], ["Ni", "4i", 0.3375, 0, 0.9922], ["Pt", "4i", 0.1149, 0, 0.6755]], "relaxed_in": "r²SCAN", "before_relaxation": {"source": "a calculated one from the Alexandria database", "space_group": "C2/m", "cell": {"a": 11.187, "b": 3.76, "c": 5.902, "beta": 108.92}, "sites": [["Mo", "4i", 0.4372, 0, 0.6773], ["Ni", "2a", 0, 0, 0], ["Ni", "4i", 0.2177, 0, 0.3309], ["Ni", "4i", 0.3373, 0, 0.9929], ["Pt", "4i", 0.1146, 0, 0.6748]]}}, "values": {"formation_energy_eV_per_atom": -0.076, "energy_above_hull_meV_per_atom": 95, "cohesive_energy_eV_per_atom": 5.17, "band_gap_eV": 0.0, "states_at_fermi_level_per_eV_per_atom": 1.01, "unenhanced_sommerfeld_coefficient_mJ_per_K2_per_mol_of_atoms": 2.38, "density_g_per_cm3": 12.76, "volume_Å3_per_atom": 12.66, "magnetic_order": "none", "formation_energy_with_spin_orbit_eV_per_atom": -0.077, "band_gap_with_spin_orbit_eV": 0.0, "states_at_fermi_level_with_spin_orbit_per_eV_per_atom": 1.01, "dimensions_of_bonding": 3, "is_polar": false, "nearest_neighbours_Å": {"Mo–Ni": 2.42, "Ni–Ni": 2.55, "Ni–Pt": 2.56}, "neighbours": {"Mo": "7 Ni at 2.42 to 2.62 Å, 4 Pt (2 at 2.70 and 2 at 2.72 Å) and 1 Mo at 2.88 Å [cuboctahedron]", "Ni1": "6 Ni (2 at 2.55 and 4 at 2.58 Å), 4 Mo at 2.57 Å and 2 Pt at 2.61 Å [cuboctahedron]", "Ni2": "3 Mo (2 at 2.51 and 1 at 2.61 Å), 6 Ni at 2.55 to 2.72 Å and 3 Pt (1 at 2.62 and 2 at 2.64 Å) [cuboctahedron]", "Ni3": "2 Mo at 2.42 and 2.62 Å, 3 Pt (1 at 2.56 and 2 at 2.62 Å) and 7 Ni (4 at 2.58, 2 at 2.71 and 1 at 2.72 Å) [cuboctahedron]", "Pt": "7 Ni at 2.56 to 2.64 Å, 1 Pt at 2.70 Å and 4 Mo (2 at 2.70 and 2 at 2.72 Å) [cuboctahedron]"}, "lowest_mixture_of_other_formulas": [{"formula": "MoNi2Pt", "space_group": "Pnma", "share_of_atoms": 0.889, "formation_energy_eV_per_atom": -0.192, "structure_is_by_analogy": true}, {"formula": "Ni", "share_of_atoms": 0.111}], "energy_above_that_mixture_meV_per_atom": 95}, "notes_on_the_results": {"notes": ["No lower state came from starting with parallel or opposed spins. The first, coarse run had moments, which died in the relaxation."]}, "run_times": {"relaxation_and_ground_state": ["The learned potential PET-OMat, first guess at the structure, which DFT may not use (9 atoms): 11 s on 4 vCPUs (AMD EPYC).", "r²SCAN single point, 16 runs (9 atoms): from 22 s (80 k-points, spin-polarised) to 2.4 min (288 k-points, spin-polarised, light settings) on 4 vCPUs (Intel Xeon), summing to 19 min.", "r²SCAN single point, 4 runs: from 15 s (9 atoms, 784 k-points) to 42 s (18 atoms, 144 k-points, spin-polarised, light settings) on 16 vCPUs (Intel Xeon), summing to 1.9 min.", "r²SCAN relaxation, 2 runs (9 atoms, 360 k-points, spin-polarised): 26 s (11 steps) and 48 s (9 steps) on 16 vCPUs.", "r²SCAN single point with band energies (9 atoms, 432 k-points, bands at 488 k-points): 28 s on 16 vCPUs (Intel Xeon).", "r²SCAN single point with density of states (9 atoms, 225 k-points, 1,800-point k-mesh for the density of states): 14 s on 16 vCPUs (Intel Xeon).", "r²SCAN+SOC single point with density of states (9 atoms, 225 k-points, 1,800-point k-mesh for the density of states): 65 s on 16 vCPUs (Intel Xeon).", "Together these used 2.6 vCPU-hours."]}}